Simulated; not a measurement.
{"formula": "BaP2", "space_group": "P2_1/c", "property": "point defect", "of": {"defect": "Ba vacancy", "site": ["Ba", "2a", 0, 0, 0]}, "method": {"name": "r²SCAN+rVV10 supercell at one k-point, searched from several starting structures in PBEsol, corrected for its size, and set against HSE06's band edges", "program": "VASP 6.6.1, with our DFT code for the band edges and the permittivity, and pydefect 0.10.1 for the correction", "known_error": "This sort of defect wasn't checked systematically, but donors' levels deeper than 0.1 eV were 0.4 eV from measured ones on average, and anion vacancies' 0.6 eV; formation energies were 0.5 eV off for Schottky and Frenkel pairs, nearly all in halides, and a like calculation of neutral oxygen vacancies was 0.8 eV off."}, "notes": ["Charges from +4 to −2 were calculated, in a supercell of 54 atoms whose images lie 10.2 Å apart. There, at one mean-value k-point, away from Γ, VASP relaxed 27 defect structures with PBEsol, and then, with r²SCAN+rVV10, the best at each charge that the defect held. A relaxation stops, often at its first step in the second functional, once it is predicted to gain under 4 meV more in the first or 8 meV in the second, and that gain is counted. One that runs out of steps may have up to 50 meV left. The size correction (after Kumagai and Oba) uses a static permittivity taken as 15 to 21 by axis. In our DFT code's perturbation theory with r²SCAN a polar vibration is too near zero in frequency to fix the permittivity, and that vibration is taken as real and very soft.", "Two or more of the vacancy's holes can bond the anions around it in many ways, and the search began from few of those. In our tests on cations' vacancies a wider one lowered some states by over 1 eV, and changed the stable charges of 25 of 38, mostly by adding a positive one low in the gap. So at the charges that hold that many holes the energy may be too high, and a stable charge or a level may be missing or wrong. Whether a charge more positive than −1 is stable isn't known, since that turns on an energy that this method can't give.", "Each charge's spin was chosen at a k-point that splits degenerate levels, and in PBEsol unless another came close there, so a higher one may be the true one."], "caution": "Some of these results are doubtful; see the notes after them.", "values": {"host_band_gap_eV": 1.12, "stable_charges": null, "transition_levels": [{"charges": "-1/-2", "above_valence_band_eV": null, "below_conduction_band_eV": null}], "formation_energy_with_fermi_level_at_valence_band_top_eV": {"-1": null, "-2": 2.53}, "formation_energy_with_fermi_level_in_mid_gap_eV": 1.41, "growth_for_these_energies": {"favours_the_defect": "most", "chemical_potentials_from_elements_at_0_K_eV": {"Ba": -2.35}, "in_equilibrium_with": ["solid BaP₃ from the Materials Project"]}, "opposite_growth": {"chemical_potentials_from_elements_at_0_K_eV": {"Ba": -2.2}, "in_equilibrium_with": ["solid Ba₃P₄ from the Materials Project"], "adds_to_formation_energy_eV": 0.15}}, "structure": {"cell": {"a": 6.372, "b": 12.17, "c": 7.711, "beta": 126.73}, "sites": [["Ba", "2a", 0, 0, 0], ["Ba", "4e", 0.2731, 0.1611, 0.6666], ["P", "4e", 0.1764, 0.7054, 0.3473], ["P", "4e", 0.32, 0.6263, 0.9686], ["P", "4e", 0.4319, 0.6075, 0.3045]], "relaxed_in": "r²SCAN+rVV10", "starting_structure": "a calculated one from the Materials Project"}, "ground_state": {"method": "r²SCAN+rVV10", "program": "our DFT code", "energy_above_hull_meV_per_atom": 0, "magnetic_order": "none"}, "notes_on_the_results": {"notes": ["Aligned by the mean electrostatic potential, HSE06's valence-band top lies 0.27 eV below r²SCAN+rVV10's, and its conduction-band bottom 0.14 eV above r²SCAN+rVV10's, whose gap is 0.71 eV with the supercell's settings. Unless it is said below, a deep level stays put while those edges move, so its depth changes by that edge's shift.", "The level (−1/−2) isn't settled: at a charge of −1, its hole might trap itself in so polar a crystal, and no distortion that would trap it was calculated. At a charge of 0 the hole has a wide orbital made of the band's own states, so that hole's energy is counted from the valence-band top, and moves with it from r²SCAN to HSE06.", "At a charge of 0, with two unpaired electrons and 40% of the atoms' spin on six P, its 6 nearest P (at first 3.24 to 3.28 Å away) move by up to 0.2 Å outwards and 0.3 Å inwards. At a charge of −2, its 6 nearest P (at first 3.24 to 3.28 Å away) move about 0.05 Å outwards.", "At a charge of +4, +2, 0 and −2 at least one starting structure didn't settle, or rearranged the whole cell, and is left out. It didn't settle on every site, so a lower one may have been missed.", "These further numbers aren't settled. A state at a charge of +1 isn't counted, since a carrier is too loosely held for this method to be trusted on its energy. A state at a charge of −1 isn't counted, since a carrier might trap itself more deeply. If they are counted, then by r²SCAN+rVV10's own states, at +4, +2, +1, 0, −1 and −2, (+1/0) lies 0.02 eV above the valence-band top, (0/−1) lies 0.11 eV above the valence-band top and (−1/−2) lies 0.24 eV above the valence-band top. A carrier in a wide orbital is counted from its band edge there, and moves with it from r²SCAN to HSE06. The energy of so spread a hole depends on the cell. At its one k-point, the perfect crystal's highest filled level lies 0.14 eV below the valence-band top.", "These numbers aren't settled, and are only for information. The charges that came out stable are 0 and −2. With the Fermi level at the valence-band top, the formation energy came out at 2.23 eV at a charge of +4, 2.21 eV at +2, 2.18 eV at 0 and 2.41 eV or less at −1. A bound isn't a run's energy, but that of the next charge with a weakly bound carrier added. Counted from the valence-band top, the runs put the level (0/−2) at 0.17 eV.", "The remaining notes are on the crystal's structure and ground state.", "At its size, the gap in r²SCAN+rVV10 is typically 20 to 40% too narrow, by our tests, and can be under half the real one."]}, "run_times": {"this_property": ["Our DFT code, r²SCAN single point (18 atoms, 18 k-points): 11 s on 4 vCPUs (AMD EPYC).", "Our DFT code, r²SCAN single point (18 atoms, 84 k-points): 12 s on 16 vCPUs (AMD EPYC).", "Our DFT code, r²SCAN single point with band energies (18 atoms, 48 k-points, bands at 122 k-points): 20 s on 16 vCPUs (AMD EPYC).", "Our DFT code, r²SCAN single point with band energies, 2 runs (18 atoms): 18 s (40 k-points, bands at 4 k-points) and 21 s (48 k-points, bands at 5 k-points) on 4 vCPUs (AMD EPYC).", "Our DFT code, HSE06 single point with band energies (18 atoms, 40 k-points, bands at 2 k-points): 2.3 min on 32 vCPUs (AMD EPYC).", "Our DFT code, r²SCAN DFPT Γ-point phonons, permittivity and Born charges with their ground state (18 atoms, 84 k-points, further k-points of its own for the field's response): 3.0 min on 16 vCPUs (AMD EPYC).", "Our DFT code, r²SCAN DFPT Γ-point phonons with their ground state (18 atoms, 324 k-points): 8.1 min on 16 vCPUs (Intel Xeon).", "pydefect, finite-size charge corrections, 29 runs: 2 to 3 s each on 4 vCPUs, summing to 63 s.", "Its runs, timed or not, include those on the perfect crystal, and any on an element, but not those behind its hull of competing phases."]}}